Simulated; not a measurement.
{"formula": "YCo4In6", "space_group": "C2", "property": "altermagnetism and spin splitting", "method": {"name": "r²SCAN", "program": "dft", "known_error": "Its classing of a given order agreed with a second analysis for all 137 antiferromagnets in our tests, so it is as sure as the calculated order and structure."}, "notes": ["The remaining notes are on the crystal's structure and ground state.", "r²SCAN puts the magnetic metals Cr, Fe and Co too low in energy beside many of their compounds, so one that has been made can seem unstable, most of all where that element is among its competing phases.", "r²SCAN can give a metal moments that are too large, or that the real one lacks, and can choose the wrong order."], "caution": "The crystal's structure or ground state is in some doubt; see the notes after the results.", "values": {"is_altermagnet": false, "largest_spin_moment_within_a_sphere_μB": 1.6, "best_other_order_less_best_altermagnet_meV_per_magnetic_atom": -129}, "structure": {"cell": {"a": 11.61, "b": 6.708, "c": 6.701, "beta": 124.16}, "sites": [["Y", "2a", 0, 0, 0], ["Co", "4c", 0.0562, 0.6813, 0.4012], ["Co", "4c", 0.0671, 0.3769, 0.7189], ["In", "2a", 0, 0.5084, 0], ["In", "2b", 0, 0.0294, 0.5], ["In", "4c", 0.2172, 0.3405, 0.5282], ["In", "4c", 0.2208, 0.7115, 0.9032]], "relaxed_in": "r²SCAN", "starting_structure": "a calculated one from the Alexandria database"}, "ground_state": {"method": "r²SCAN", "program": "dft", "energy_above_hull_meV_per_atom": 86, "magnetic_order": "antiferromagnetic"}, "notes_on_the_results": {"notes": ["In the calculated order, spins are parallel out to 2.90 Å, and opposed in all of the Co1–Co1 pairs at 4.77 Å and in none of the Co1–Co2 pairs at 4.81 Å. An element's sites are numbered as they come in the structure. The real crystal's pattern can be another.", "It isn't an altermagnet, since a translation takes one spin's atoms to the other's, which makes the two spins' bands the same at every k-point. Of the orders that were searched, the best altermagnet lies 129 meV per Co higher. That compares the best order of each sort on the structure and k-points of the search's rougher runs, and so leaves out what each gains by relaxing.", "The remaining notes are on the crystal's structure and ground state.", "The crystal's relaxation began in space group I-42m with 11 atoms in the primitive cell, and didn't keep that symmetry.", "Against the structure on which the magnetic orders were first compared, the lowest one's relaxation strains the crystal by up to 1.2% and shifts atoms by up to 0.16 Å."]}}